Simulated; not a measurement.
{"series": "Interstitial Ru at the dislocations of Si", "what_changes": "the dislocation", "about": "These values are gathered from the members' own records, and the series may have further members that aren't given here. A pair of members is compared in the methods that have both. The methods disagree on it if two put it in opposite orders, each by more than any stated margin, and it's otherwise too close to tell if one is within that margin. Signs are counted likewise. A percentage is null where the mean size is within the margin. Agreement between methods doesn't show that they're right.", "quantities": [{"quantity": "the binding energy at the best place found, with the Fermi level at mid-gap unless a note says otherwise, in eV (positive for attraction)", "methods_and_checks": ["Plane-wave PAW DFT, on periodic arrays of dislocations 1 to 4 nm apart. r²SCAN relaxed the structures, and the other methods are single points. This kind of calculation missed its small check against measurements. In Si, r²SCAN binds neutral O 44% and neutral B 90% more strongly than measured, and neutral Au 53% more weakly, though measurements average over sites. A weaker check of sites, mostly against images of nitride alloys, passed with 9 of 10: in eight cases in GaN, AlN and diamond (four from one experiment) r²SCAN puts the solute on the observed side of the core, as its size alone would, and in GaN it picks the dislocation that gathers more Al, but not the one that gathers more Mg. Binding energies in other hosts, and the charge levels, are unchecked."], "members": [{"member": "30° Shockley partial", "r²SCAN": 0.45, "dielectric-dependent r²SCAN hybrid": 0.44}, {"member": "90° Shockley partial (double period)", "r²SCAN": 0.52, "HSE06": 0.55, "dielectric-dependent r²SCAN hybrid": 0.52}, {"member": "90° Shockley partial (single period)", "r²SCAN": 1.14, "HSE06": 1.14, "dielectric-dependent r²SCAN hybrid": 1.14}, {"member": "Frank partial of interstitial type", "r²SCAN": 1.19, "HSE06": 1.14, "dielectric-dependent r²SCAN hybrid": 1.14}, {"member": "Frank partial of vacancy type"}, {"member": "perfect 60° dislocation (glide set)", "note": "In r²SCAN the clean cell would itself take up charge at that Fermi level, so the neutral line isn't the true reference there.", "r²SCAN": 0.94, "HSE06": 0.98, "dielectric-dependent r²SCAN hybrid": 0.92}, {"member": "Lomer edge dislocation", "note": "Its record lists other doubts."}, {"member": "perfect screw dislocation (glide set)", "r²SCAN": 0.97, "HSE06": 0.95, "dielectric-dependent r²SCAN hybrid": 0.95}]}]}